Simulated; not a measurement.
{"formula": "CrCoP2", "space_group": "Pmn2_1", "property": "Bader charges", "method": {"name": "r²SCAN, with Bader's analysis of the density", "program": "our DFT code", "known_error": "In our tests on over 100 crystals, our DFT code's and VASP's mean charges of an element differed by 0.01 e in the median, and by about 0.3 e at most, in perchlorates, where our DFT code's match a calculation with all the electrons."}, "notes": ["A Bader charge is not an oxidation state: in a salt it's usually smaller, and in an alloy it also counts how the atoms share the space.", "Our own script averages the atoms' charges, and gives any maximum of the density on a bond between two like atoms of a non-metal or metalloid to those atoms.", "Electrons between the atoms, as in an electride, count as an atom's unless the density has a maximum there.", "The remaining notes are on the crystal's structure and ground state.", "r²SCAN puts the magnetic metals Cr, Fe and Co too low in energy beside many of their compounds, so one that has been made can seem unstable, most of all where that element is among its competing phases.", "r²SCAN can give a metal moments that are too large, or that the real one lacks, and can choose the wrong order."], "caution": "The crystal's structure or ground state is in some doubt; see the notes after the results.", "structure": {"cell": {"a": 3.321, "b": 5.146, "c": 5.78}, "sites": [["Cr", "2a", 0, 0.2431, 0], ["Co", "2a", 0, 0.751, 0.0967], ["P", "2a", 0, 0.0684, 0.3776], ["P", "2a", 0, 0.5487, 0.7211]], "relaxed_in": "r²SCAN", "starting_structure": "a calculated one from the Open Quantum Materials Database"}, "values": {"mean_charges_e": {"Cr": 0.98, "Co": 0.21, "P": -0.6}, "mean_basin_volumes_Å3": {"Cr": 9.1, "Co": 10.1, "P": 15.1}}, "ground_state": {"method": "r²SCAN", "program": "our DFT code", "energy_above_hull_meV_per_atom": 47, "magnetic_order": "ferromagnetic", "kind_of_order_is_decided_in_this_method": false}, "notes_on_the_results": {"notes": ["The remaining notes are on the crystal's structure and ground state.", "Another structure of this formula, one built by analogy with a form of MnCoP₂, in space group Pmc2_1, lies 14 meV per atom below the crystal.", "The magnetic order is undecided, since the lowest states are too close to rank with confidence."]}, "run_times": {"this_property": ["Our DFT code, r²SCAN single point with Bader charges (8 atoms, 840 k-points, spin-polarised): 39 s on 16 vCPUs (AMD EPYC)."]}}